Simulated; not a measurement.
{"formula": "Y4FeB14", "space_group": "P4/mnc", "property": "relaxed structure and formation energy", "method": {"name": "r²SCAN", "program": "dft", "known_error": "On magnetic metals in our tests, it missed measured formation enthalpies by 0.08 eV per atom and volumes by 2% on average. Its competing phases and elements may have used any of our builds. Put on one zero, their energies agreed within 0.13 meV per atom in nine of ten, but about one magnetic run in fifty ended in another state."}, "notes": ["A learned potential took the relaxation's first steps, and DFT finished it. No distortion of lower symmetry was looked for, except any that an order of spins or orbitals brings, so the crystal may be unstable against one.", "The hull is built from a list of measured and predicted phases of these elements, in the same method. Most of those were relaxed by a learned potential and then loosely by DFT, which in a few left the potential's cell as it was.", "In our tests the cohesive energies of 22 transition metals missed by 0.4 eV per atom on average, and a compound carries its elements' errors in proportion.", "The states at the Fermi level are averaged over about 0.1 eV.", "A label such as B1 counts that element's sites, in the structure's order.", "The formation energy is relative to hcp Y (ferromagnetic in r²SCAN, unlike the real metal; the moments lower that metal by about 40 meV per Y atom), ferromagnetic bcc Fe and α-rhombohedral B.", "Our list of phases has no other structure of this formula, so none was compared.", "r²SCAN puts the magnetic metals Cr, Fe and Co too low in energy beside many of their compounds, so one that has been made can seem unstable, most of all where that element is among its competing phases. In our tests, the formation energies of CoSb, Co₂P, Zr₂Co, HfCo₂, FeGe, FeSi and Cr₃Si lay about 0.1 to 0.2 eV per atom above measured ones, but those of Pt's alloys with Cr or Fe (CrPt₃, FePt, FePt₃ and Fe₃Pt) lay about as far below.", "r²SCAN can give a metal moments that are too large, or that the real one lacks, and can choose the wrong order."], "caution": "Some of these results are doubtful; see the notes after them.", "structure": {"cell": {"a": 7.21, "c": 7.552}, "sites": [["Y", "8h", 0.1919, 0.3287, 0], ["Fe", "2a", 0, 0, 0], ["B", "4e", 0, 0, 0.3885], ["B", "8g", 0.0872, 0.5872, 0.25], ["B", "16i", 0.0381, 0.8265, 0.2307]], "relaxed_in": "r²SCAN", "before_relaxation": {"source": "a guess, made by putting other elements into another crystal's structure, and relaxing or resizing it with learned potentials", "space_group": "P4/mnc", "cell": {"a": 7.209, "c": 7.54}, "sites": [["Y", "8h", 0.192, 0.3271, 0], ["Fe", "2a", 0, 0, 0], ["B", "4e", 0, 0, 0.3886], ["B", "8g", 0.0873, 0.5873, 0.25], ["B", "16i", 0.0381, 0.8266, 0.2298]]}}, "values": {"formation_energy_eV_per_atom": -0.642, "energy_above_hull_meV_per_atom": 0, "cohesive_energy_eV_per_atom": 6.32, "band_gap_eV": 0.0, "states_at_fermi_level_per_eV_per_atom": 0.19, "unenhanced_sommerfeld_coefficient_mJ_per_K2_per_mol_of_atoms": 0.46, "density_g_per_cm3": 4.76, "volume_Å3_per_atom": 10.33, "magnetic_order": "antiferromagnetic", "kind_of_order_is_decided_in_this_method": false, "net_moment_μB_per_formula_unit": 0.0, "dimensions_of_bonding": 3, "is_polar": false, "nearest_neighbours_Å": {"B–B": 1.68, "Fe–B": 2.16, "Y–B": 2.65}, "neighbours": {"Y": "16 B at 2.65 to 3.02 Å, 1 Fe at 2.74 Å and 2 Y at 3.59 Å", "Fe": "8 B at 2.16 Å and 4 Y at 2.74 Å", "B1": "5 B (1 at 1.68 and 4 at 1.75 Å) and 4 Y at 2.68 Å", "B2": "3 B (2 at 1.77 and 1 at 1.78 Å) and 6 Y (2 at 2.76, 2 at 2.83 and 2 at 3.02 Å)", "B3": "4 B (1 at 1.75, 1 at 1.77 and 2 at 1.81 Å), 1 Fe at 2.16 Å and 4 Y at 2.65 to 2.82 Å"}, "lowest_mixture_of_other_formulas": [{"formula": "YB4", "space_group": "P4/mbm", "share_of_atoms": 0.439, "formation_energy_eV_per_atom": -0.66, "structure_is_from": "the Materials Project"}, {"formula": "YFeB4", "space_group": "Pbam", "share_of_atoms": 0.316, "formation_energy_eV_per_atom": -0.586, "structure_is_from": "the Materials Project"}, {"formula": "Y2B5", "space_group": "P2_1/c", "share_of_atoms": 0.246, "formation_energy_eV_per_atom": -0.668, "structure_is_by_analogy": true}], "energy_above_that_mixture_meV_per_atom": -3}, "notes_on_the_results": {"notes": ["The relaxed crystal is itself among the listed phases, one built by analogy with a form of Ho₄NiB₁₄.", "The magnetic order is undecided, since the lowest states are too close to rank with confidence."]}, "run_times": {"relaxation_and_ground_state": ["The learned potential PET-OMat, first guess at the structure, which DFT may not use (38 atoms): 13 s on 4 vCPUs (AMD EPYC).", "r²SCAN single point (38 atoms, 36 k-points, spin-polarised): 43 s on 4 vCPUs (AMD EPYC).", "r²SCAN single point, 14 runs: from 8 s (38 atoms, 108 k-points, light settings) to 5.5 min (152 atoms, 32 k-points, spin-polarised, light settings) on 16 vCPUs (AMD EPYC), summing to 13 min.", "r²SCAN relaxation, 2 runs (spin-polarised): 30 s (38 atoms, 96 k-points, 6 steps) and 2.2 min (76 atoms, 128 k-points, 5 steps) on 16 vCPUs (AMD EPYC).", "r²SCAN single point (38 atoms, 108 k-points, spin-polarised, light settings): 2.0 min on 16 vCPUs (AMD EPYC).", "r²SCAN single point with band energies (76 atoms, 128 k-points, bands at 58 k-points, spin-polarised): 2.8 min on 16 vCPUs (AMD EPYC).", "Together these used 5.5 vCPU-hours."]}}